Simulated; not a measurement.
{"formula": "EuMoF6", "space_group": "R-3", "property": "relaxed structure and formation energy", "method": {"name": "r²SCAN+U (U = 2.7 eV on Mo)", "program": "dft", "known_error": "On oxides and halides with a U in our tests, it missed measured formation enthalpies by 0.03 eV per atom and volumes by 1% on average. Its competing phases and elements may have used any of our builds. Put on one zero, their energies agreed within 0.13 meV per atom in nine of ten, but about one magnetic run in fifty ended in another state."}, "notes": ["The hull is built from a list of measured and predicted phases of these elements, in the same method. Most of those were relaxed by a learned potential and then loosely by DFT, which in a few left the potential's cell as it was.", "The energies of the metals with a U, and of O₂, F₂ and Cl₂, each have a shift that is fitted to measured formation enthalpies.", "In our tests on fluorides of Cr and Co, the method favoured the metal's higher valence by about 0.2 eV per metal atom, which bears on the energy above the hull.", "The formation energy is relative to distorted bcc Eu (antiferromagnetic in r²SCAN), Mo's fitted energy and F₂'s fitted energy.", "r²SCAN can make the volume of a compound of divalent Eu 5% too small. It also binds trivalent Eu too weakly, by about 0.6 eV for each Eu atom beyond its usual error, in our test against measurement.", "r²SCAN+U can choose the wrong magnetic order, or give one to a crystal that really has none."], "caution": "Some of these results are doubtful; see the notes after them.", "structure": {"cell": {"a": 5.541, "c": 15.305}, "sites": [["Eu", "3a", 0, 0, 0], ["Mo", "3b", 0, 0, 0.5], ["F", "18f", 0.0213, 0.3884, 0.2452]], "relaxed_in": "r²SCAN+U (U = 2.7 eV on Mo)", "before_relaxation": {"source": "a guess, made by putting other elements into another crystal's structure, and relaxing or resizing it with learned potentials", "space_group": "R-3", "cell": {"a": 5.791, "c": 15.353}, "sites": [["Eu", "3a", 0, 0, 0], ["Mo", "3b", 0, 0, 0.5], ["F", "18f", 0.0275, 0.4303, 0.2445]]}}, "values": {"formation_energy_eV_per_atom": -3.357, "energy_above_hull_meV_per_atom": 46, "band_gap_eV": 0.0, "states_at_fermi_level_per_eV_per_atom": 0.43, "unenhanced_sommerfeld_coefficient_mJ_per_K2_per_mol_of_atoms": 1.01, "density_g_per_cm3": 4.43, "volume_Å3_per_atom": 16.96, "magnetic_order": "ferromagnetic", "kind_of_order_is_decided_in_this_method": false, "net_moment_μB_per_formula_unit": 9.0, "dimensions_of_bonding": 3, "is_polar": false, "nearest_neighbours_Å": {"Mo–F": 2.04, "Eu–F": 2.27}, "neighbours": {"Eu": "6 F at 2.27 Å [EuF₆ octahedron]", "Mo": "6 F at 2.04 Å [MoF₆ octahedron]", "F": "1 Mo at 2.04 Å and 1 Eu at 2.27 Å"}, "lowest_mixture_of_other_formulas": [{"formula": "MoF3", "space_group": "R-3c", "share_of_atoms": 0.5, "formation_energy_eV_per_atom": -2.795, "structure_is_from": "the Materials Project"}, {"formula": "EuF3", "space_group": "P6_3cm", "share_of_atoms": 0.5, "formation_energy_eV_per_atom": -4.011, "structure_is_by_analogy": true}], "energy_above_that_mixture_meV_per_atom": 46}, "notes_on_the_results": {"notes": ["DFT reaches this structure both by itself and after a learned potential has taken the relaxation's first steps. No distortion of lower symmetry was looked for, except any that an order of spins or orbitals brings, so the crystal may be unstable against one.", "The states at the Fermi level are averaged over about 0.1 eV. Its bands overlap so little that this average may be what gives it most of them, so they and the Sommerfeld coefficient are only rough.", "Through its 6 F, Eu shares corners with 6 Mo. Through its 6 F, Mo shares corners with 6 Eu.", "The EuF₃ in the mixture lies 3 meV per atom below a measured form, which is in space group Pnma (COD 1532444).", "Another structure of this formula, one built by analogy with a form of CaMoF₆, in space group R-3 too, lies 1 meV per atom above the crystal, which counts as a tie, and its volume is about 8% larger.", "Its Eu has a moment of about 6 μB, which marks it as trivalent, or nearly so. The real trivalent ion has no moment in its ground state, since its orbital moment, which is left out here, cancels its spin. r²SCAN+U also puts its one empty majority-spin 4f level at or just above the Fermi level, which closes any real gap or makes it far too narrow.", "The magnetic order is undecided, since the lowest states are too close to rank with confidence.", "In its magnetic order, a distortion strains the crystal by up to 2.5% and shifts atoms by up to 0.06 Å, which is averaged out in the structure that is given.", "Occupations of the d shells' natural orbitals, out of 1 for each spin, with U = 2.7 eV on Mo: Mo, majority 0.98, 0.96, 0.84, 0.24 × 2 and minority 0.22, 0.21, 0.10, 0.09 × 2.", "The electrons with a U may settle in several states, and this is the lowest that a search found in this cell.", "Any gap is under 0.05 eV, as the valence and conduction bands touch or nearly do. They are at most 0.01 eV apart. r²SCAN puts europium's filled 4f states too high, which often closes a gap, and then makes its magnetic order unreliable. In that functional the crystal's electrons nearly fill whole bands, so the real one may well be a semiconductor."]}, "run_times": {"relaxation_and_ground_state": ["The learned potential PET-OMat, first guess at the structure, which DFT may not use (8 atoms): 11 s on 4 vCPUs (Intel Xeon).", "r²SCAN+U single point, 11 runs (8 atoms, spin-polarised): from 12 s (4×4×4 k-mesh) to 36 s (80 k-points) on 4 vCPUs (Intel Xeon), summing to 4.3 min.", "r²SCAN+U single point, 42 runs (spin-polarised): from 8 s (16 atoms, 105 k-points, light settings) to 2.5 min (16 atoms, 384 k-points) on 16 vCPUs, summing to 24 min.", "r²SCAN+U search for the lowest filling of the orbitals, 6 runs (8 atoms, spin-polarised, light settings): from 34 s (3×3×3 k-mesh) to 5.3 min (16 k-points) on 4 vCPUs (Intel Xeon), summing to 17 min.", "r²SCAN+U relaxation, 13 runs (spin-polarised): from 16 s (8 atoms, 5×5×5 k-mesh, 3 steps) to 3.5 min (8 atoms, 6×6×6 k-mesh, 28 steps) on 16 vCPUs, summing to 18 min.", "r²SCAN+U single point (8 atoms, 4×4×4 k-mesh, spin-polarised): 45 s on 4 vCPUs (Intel Xeon).", "r²SCAN+U single point with band energies, 3 runs (8 atoms, 768 k-points, spin-polarised): from 32 s (bands at 7 k-points) to 91 s (bands at 413 k-points) on 16 vCPUs (Intel Xeon), summing to 3.1 min.", "Together these used 14 vCPU-hours."]}}